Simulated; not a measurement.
{"formula": "Y6Pt13Ga4", "space_group": "Im-3m", "property": "orbital make-up of the electronic states", "method": {"name": "r²SCAN, with Löwdin's projections of the states", "program": "our DFT code", "known_error": "In our tests on 61 crystals, our DFT code and VASP agreed within 0.05 eV on a centre and 1 point on a share nine times in ten, but another choice of orbitals often changes a share by 10 to 60% of itself, and typically moves a centre by 0.1 eV, or by 0.3 for an early metal's d and 0.7 for a metal's p."}, "notes": ["Our DFT code projects the states on free atoms' orbitals, made orthogonal by Löwdin's method, and our own script averages over energy, so counts and shares are approximate.", "A shell's centre is the mean energy of the middle 80% of its filled states, over all its element's atoms, and its marks are the means around their 10% and 90% points. Its count includes its share of the bonds, so a formally empty shell has one too.", "Energies are from the Fermi level, and states are counted down to −12 eV, or −17 for Y 4d, Ga 4s and Ga 4p. A shell may have gaps between its marks, so its centre is a mean and needn't be a level. Weight in a distant band can pull a mark far out, and the centre too.", "Densities of states are of both spins, and are converged to about 5%, except beside narrow peaks and in dips. Those at the Fermi level are averaged over about 0.1 eV, so beside a steep edge they take in its tail.", "The rest of the states lies in shells that aren't named, such as most elements' outer s, or in no orbital, as between the atoms. Most metals' empty p shells aren't projected on, so their neighbours' counts and shares take in part of that weight.", "The d shell of Y is wide enough to take in part of the neighbours' states, so its weight in the filled states and at the Fermi level can be too high.", "These states are calculated without spin–orbit coupling, which would split Pt 5d."], "structure": {"cell": {"a": 9.498}, "sites": [["Y", "12e", 0.3009, 0, 0], ["Pt", "2a", 0, 0, 0], ["Pt", "24h", 0, 0.3218, 0.3218], ["Ga", "8c", 0.25, 0.25, 0.25]], "relaxed_in": "r²SCAN", "starting_structure": "a measured one from the Crystallography Open Database"}, "values": {"filled_shells": {"Y 4d": {"electrons_per_atom": 2.0, "centre_eV": -3.26, "lower_mark_eV": -6.3, "upper_mark_eV": -0.5}, "Pt 5d": {"electrons_per_atom": 9.0, "centre_eV": -3.7, "lower_mark_eV": -5.6, "upper_mark_eV": -1.9}, "Ga 4s": {"electrons_per_atom": 1.2, "centre_eV": -7.7, "lower_mark_eV": -9.5, "upper_mark_eV": -2.3}, "Ga 4p": {"electrons_per_atom": 2.3, "centre_eV": -4.15, "lower_mark_eV": -6.8, "upper_mark_eV": -0.7}}, "states_at_the_fermi_level_per_eV_per_atom": 0.27, "mean_states_per_eV_per_atom_in_ranges_from_the_fermi_level": {"−1.5 to 0 eV": 0.34, "−0.3 to 0 eV": 0.27, "0 to 0.3 eV": 0.3, "0 to 1.5 eV": 0.54}, "shares_at_the_fermi_level_percent": {"Y 4d": 38, "Pt 5d": 22, "Ga 4p": 17, "Ga 4s": 2, "the rest": 21}, "states_at_the_fermi_level_per_eV_per_atom_of_its_element": {"Y 4d": 0.4, "Pt 5d": 0.11, "Ga 4s": 0.027, "Ga 4p": 0.27}}, "ground_state": {"method": "r²SCAN", "program": "our DFT code", "energy_above_hull_meV_per_atom": 0, "magnetic_order": "none"}, "notes_on_the_results": {"notes": ["Within 1.5 eV of the Fermi level the density of states, per eV and atom and averaged over about 0.1 eV, is highest (1.01) at +0.80 eV. It stays above half of that from +0.53 to +1.03 eV. Within 1.5 eV of the Fermi level it is lowest (0.26) at −0.15 eV."]}, "run_times": {"this_property": ["Our DFT code, r²SCAN single point with density of states (23 atoms, 6×6×6 k-mesh, 10×10×10 k-mesh for the density of states): 30 s on 16 vCPUs (AMD EPYC)."]}}